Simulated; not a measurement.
{"material": "amorphous B₄₁Al₄₀Si₁₉ oxide", "family": "silicate glasses and oxynitrides", "design": {"base": "B", "second": "Si", "second_percent": 19, "third": "Al", "third_percent": 40, "fourth": null, "fourth_percent": 0, "nitrogen": 0}, "nominal_atomic_percent": {"Al": 15.41, "B": 15.8, "O": 61.46, "Si": 7.32}, "method": "One cell of this glass, which learned potentials quenched from the melt and DFT then relaxed. One cell's values scatter about the glass's. Springs kept the hot anions from pairing. So fast a quench leaves more disorder than a real glass has, and the composition may really crystallise or unmix. VASP then calculated the cells in r²SCAN+rVV10 at one k-point, without spin. A cell counts as relaxed if no force is over 0.15 eV/Å. A learned potential proposes how the ions follow a strain or a field, and directions in which it slides are pinned. That can leave one cell's modulus a fifth too high. The moduli are Voigt's averages, an upper bound. Neighbours are counted within 1.32 times the cation's usual distance to its three nearest anions, and their means are over the cations. The mean bond length averages each kind of bond's median. The formation energy is from the elements' crystals and molecules, whose runs had their own cutoff and k-meshes, with no correction. The electrons' responses are plain r²SCAN's. The spectrum is of independent electrons on a finer mesh, with the empty bands raised by HSE06's shift. Tauc's line is fitted where α is 30,000 to 200,000 per cm, and no gap is given where it ends well below the cells' lowest transitions. The index is at 633 nm, from ε∞ in a finite field, with that spectrum's dispersion.", "check_against_measurements": {"summary": "Against measurements on dense films and bulk glasses of oxides and oxynitrides, this method's mean error, and its root-mean-square error in a change, were: density 1% low and 5% (45 cases); Young's modulus 18% low and 21% (29 cases); index 1% high and 3% (34 cases); dielectric constant κ 3% low and 37% (76 cases); Tauc gap 13% low and 23% (31 cases, and 1 with no value). Over amorphous materials of all sorts, they were 1% high and 2% for 50 bond lengths, and 1% high and 13% for 53 coordination numbers. No formation energy or thermal conductivity was compared.", "properties": {"density": {"bar": "met", "least_change_taken_as_resolved": "12%"}, "Young's modulus": {"bar": "missed, with an error in a change of 21% (23% among films), against a bar of 11% and 64% for predicting no change", "least_change_taken_as_resolved": "26%"}, "refractive index": {"bar": "missed, with an error in a change of 4.1% among films, against a bar of 3.5% and 19% for predicting no change", "least_change_taken_as_resolved": "7%"}, "dielectric constant κ": {"bar": "missed, with an error in a change of 37% (45% among films), against a bar of 15% and 90% for predicting no change", "least_change_taken_as_resolved": "57%"}, "Tauc gap": {"bar": "missed, with an error in a change of 23%, against a bar of 9% and 39% for predicting no change", "least_change_taken_as_resolved": "26%"}, "mean bond length": {"bar": "missed, with an error in a change of 2.7% among films, against a bar of 2% and 22% for predicting no change", "least_change_taken_as_resolved": "4%"}, "mean coordination number": {"bar": "missed, with an error in a change of 13% (15% among films), against a bar of 10% and 69% for predicting no change", "least_change_taken_as_resolved": "17%"}}}, "atoms_in_the_cell": {"Al": 16, "B": 16, "O": 62, "Si": 7}, "density_g_per_cm3": 2.535, "youngs_modulus_gpa": 80.568, "mean_coordination": 3.744, "mean_bond_length_angstrom": 1.622, "formation_energy_ev_per_atom": -2.867, "bulk_modulus_gpa": 51.946, "shear_modulus_gpa": 32.448, "failures": [], "structure_from_the_learned_potential": {"cubic_cell_side_angstrom": 10.571, "positions_angstrom": {"Al": [[8.323, 8.805, 4.128], [6.446, 4.314, 9.461], [4.791, 4.039, 3.506], [7.042, 6.853, 0.273], [1.159, 5.004, 2.17], [6.229, 6.86, 7.926], [4.9, 8.926, 0.564], [3.539, 3.791, 0.326], [4.491, 6.273, 2.122], [6.764, 6.244, 4.663], [8.089, 1.891, 2.07], [3.768, 5.302, 8.399], [5.248, 8.982, 3.752], [7.269, 9.755, 7.058], [8.057, 3.645, 4.264], [1.483, 6.504, 6.147]], "B": [[6.13, 4.443, 6.469], [7.045, 10.193, 1.953], [9.517, 6.18, 3.87], [7.986, 3.142, 7.684], [0.652, 1.516, 6.722], [8.782, 0.95, 8.937], [1.971, 2.191, 2.431], [9.578, 0.161, 5.642], [2.997, 1.454, 6.611], [0.541, 7.744, 8.5], [3.626, 4.648, 5.99], [5.008, 9.99, 8.56], [4.485, 0.193, 5.121], [0.48, 0.497, 10.098], [6.103, 1.559, 3.889], [7.694, 4.438, 1.295]], "O": [[10.138, 0.321, 4.433], [0.02, 4.651, 8.644], [3.278, 9.413, 0.704], [3.6, 2.135, 10.366], [1.343, 2.236, 3.652], [10.525, 5.514, 3.293], [4.086, 7.816, 3.048], [8.024, 8.248, 10.485], [3.521, 4.352, 4.704], [8.857, 3.789, 6.925], [9.459, 7.532, 4.087], [8.444, 9.87, 5.705], [7.704, 5.771, 1.413], [6.722, 3.724, 7.75], [7.446, 1.795, 3.823], [2.478, 6.279, 2.245], [2.709, 5.317, 6.81], [7.137, 0.736, 1.197], [7.43, 3.7, 0.165], [6.526, 5.907, 6.43], [6.971, 6.001, 9.288], [3.996, 9.554, 4.885], [1.436, 1.034, 9.301], [5.792, 9.529, 2.051], [4.751, 4.369, 9.613], [5.363, 7.192, 0.822], [8.158, 10.302, 8.569], [0.699, 2.836, 6.939], [2.376, 0.973, 1.969], [6.533, 3.873, 5.246], [1.674, 8.948, 2.665], [2.132, 3.416, 1.782], [3.768, 10.535, 8.722], [2.467, 4.89, 9.718], [7.53, 8.135, 7.8], [4.724, 4.381, 6.81], [9.793, 1.691, 2.215], [2.015, 7.221, 4.695], [4.557, 6.839, 8.233], [9.604, 2.926, 4.593], [5.604, 9.333, 9.59], [1.782, 0.853, 6.373], [9.749, 0.912, 9.844], [4.037, 1.283, 5.767], [1.166, 7.704, 7.338], [7.879, 3.648, 2.408], [10.044, 8.629, 8.663], [5.763, 0.319, 4.473], [6.679, 8.058, 4.468], [8.146, 2.039, 8.446], [8.339, 5.484, 4.294], [4.417, 4.512, 1.739], [0.713, 10.192, 0.53], [10.014, 0.79, 6.763], [5.163, 2.354, 3.379], [0.148, 5.39, 6.1], [8.042, 9.762, 2.745], [0.844, 6.969, 9.582], [5.637, 10.122, 7.328], [5.546, 5.691, 3.53], [0.313, 5.015, 0.665], [3.179, 2.217, 7.738]], "Si": [[2.033, 10.023, 1.484], [3.037, 1.348, 9.124], [8.515, 8.708, 9.066], [0.879, 5.366, 9.809], [10.348, 1.82, 3.714], [2.432, 7.637, 3.246], [10.426, 4.204, 7.096]]}}, "structure_relaxed_by_dft": {"cubic_cell_side_angstrom": 10.551, "positions_angstrom": {"Al": [[8.331, 8.793, 4.12], [6.429, 4.296, 9.455], [4.773, 4.029, 3.481], [7.018, 6.849, 0.268], [1.159, 4.995, 2.178], [6.221, 6.835, 7.897], [4.884, 8.915, 0.557], [3.53, 3.783, 0.326], [4.487, 6.267, 2.121], [6.754, 6.252, 4.653], [8.096, 1.895, 2.036], [3.751, 5.281, 8.379], [5.249, 8.99, 3.74], [7.257, 9.726, 7.032], [8.037, 3.626, 4.261], [1.479, 6.502, 6.145]], "B": [[6.111, 4.413, 6.451], [7.066, 10.155, 1.918], [9.512, 6.151, 3.893], [7.956, 3.135, 7.677], [0.649, 1.537, 6.726], [8.751, 0.948, 8.93], [1.978, 2.193, 2.437], [9.57, 0.169, 5.639], [2.995, 1.474, 6.604], [0.566, 7.74, 8.502], [3.603, 4.629, 5.965], [4.986, 9.964, 8.523], [4.46, 0.193, 5.112], [0.468, 0.508, 10.088], [6.089, 1.548, 3.847], [7.69, 4.44, 1.301]], "O": [[10.136, 0.326, 4.43], [10.544, 4.667, 8.64], [3.265, 9.397, 0.702], [3.592, 2.119, 10.368], [1.352, 2.252, 3.662], [10.52, 5.475, 3.321], [4.091, 7.81, 3.043], [8.005, 8.239, 10.468], [3.5, 4.33, 4.676], [8.824, 3.789, 6.919], [9.452, 7.507, 4.104], [8.433, 9.856, 5.687], [7.681, 5.775, 1.415], [6.692, 3.719, 7.746], [7.436, 1.768, 3.777], [2.477, 6.271, 2.244], [2.686, 5.293, 6.795], [7.162, 0.726, 1.163], [7.426, 3.685, 0.172], [6.516, 5.885, 6.403], [6.956, 5.982, 9.271], [3.976, 9.528, 4.883], [1.425, 1.036, 9.281], [5.797, 9.508, 2.03], [4.736, 4.348, 9.592], [5.343, 7.179, 0.809], [8.147, 10.276, 8.543], [0.694, 2.86, 6.94], [2.376, 0.97, 1.984], [6.522, 3.814, 5.244], [1.67, 8.936, 2.674], [2.134, 3.417, 1.78], [3.748, 10.518, 8.688], [2.451, 4.865, 9.701], [7.522, 8.108, 7.777], [4.703, 4.368, 6.787], [9.801, 1.701, 2.205], [2.025, 7.201, 4.697], [4.551, 6.813, 8.206], [9.579, 2.907, 4.604], [5.582, 9.311, 9.56], [1.778, 0.874, 6.366], [9.719, 0.923, 9.835], [4.032, 1.3, 5.749], [1.209, 7.698, 7.347], [7.887, 3.647, 2.41], [10.032, 8.611, 8.647], [5.735, 0.307, 4.433], [6.676, 8.061, 4.465], [8.113, 2.029, 8.43], [8.317, 5.463, 4.297], [4.414, 4.513, 1.726], [0.701, 10.182, 0.541], [9.993, 0.803, 6.763], [5.156, 2.352, 3.34], [0.119, 5.418, 6.101], [8.058, 9.708, 2.709], [0.857, 6.965, 9.592], [5.623, 10.093, 7.29], [5.539, 5.677, 3.53], [0.3, 4.998, 0.683], [3.181, 2.232, 7.736]], "Si": [[2.023, 10.008, 1.488], [3.026, 1.346, 9.115], [8.504, 8.687, 9.044], [0.868, 5.36, 9.808], [10.342, 1.823, 3.713], [2.439, 7.63, 3.25], [10.388, 4.218, 7.09]]}}, "run_times": ["melt and quench on the learned potential PET-MAD-S 1.6 (with VASP's single points, to correct its pressure), 6 runs (99 to 101 atoms): 6,199 to 8,592 s each on 4 vCPUs (AMD EPYC).", "r²SCAN+rVV10 relaxation in VASP, 6 runs (99 to 101 atoms): 254 to 431 s each on 16 vCPUs (AMD EPYC, Intel Xeon).", "r²SCAN response to a field in VASP, 4 runs (99 to 101 atoms): 436 to 1,701 s each on 16 vCPUs (AMD EPYC, Intel Xeon).", "r²SCAN+rVV10 force constants in VASP, 4 runs (99 to 101 atoms): 443 to 1,236 s each on 16 vCPUs (AMD EPYC, Intel Xeon).", "r²SCAN+rVV10 elastic constants in VASP, 6 runs (99 to 101 atoms): 552 to 971 s each on 16 vCPUs (AMD EPYC, Intel Xeon).", "HSE06 levels in VASP, 4 runs (99 to 101 atoms): 74 to 173 s each on 16 vCPUs (AMD EPYC, Intel Xeon).", "r²SCAN optical spectrum in VASP, 4 runs (99 to 101 atoms): 297 to 884 s each on 16 vCPUs (AMD EPYC, Intel Xeon).", "r²SCAN response to a field in VASP (again, by damped steps, as the Born charges had missed their sum rule) (101 atoms): 1,080 s on 16 vCPUs (Intel Xeon)."]}